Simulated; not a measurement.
{"formula": "Eu2CdAs2", "space_group": "Cmc2_1", "property": "phonon-limited electrical resistivity", "method": {"name": "An attempt at harmonic phonons and their coupling to each spin's electrons by linear response in PBEsol, without spin–orbit coupling, and then at the Boltzmann equation with the spins held as they came out, whose result our own script scales to the converged plasma energies", "program": "dft"}, "notes": ["Magnons and disorder of the spins are left out. They add to the resistivity and mix the two spins' currents, the more so the nearer the ordering temperature is, which isn't calculated here. PBEsol treats the f electrons of Eu as ordinary band electrons, which is wrong where they are nearly localised.", "The second relaxation and the linear response have no dispersion forces.", "These numbers are for spins that are held in order, which can itself make directions differ. If the real crystal orders only below 300 K, or not at all, then at 300 K its current isn't polarised, and any disordered moments may scatter more than the phonons do.", "It's in PBEsol since we don't run r²SCAN's linear response on magnets.", "The remaining notes are on the crystal's structure and ground state.", "r²SCAN can make the volume of a compound of divalent Eu 5% too small."], "caution": "Some of these results are doubtful; see the notes after them.", "structure": {"cell": {"a": 4.386, "b": 16.641, "c": 7.298}, "sites": [["Eu", "4a", 0, 0.0332, 0], ["Eu", "4a", 0, 0.2008, 0.341], ["Cd", "4a", 0, 0.4016, 0.1616], ["As", "4a", 0, 0.1787, 0.7628], ["As", "4a", 0, 0.4361, 0.7906]], "relaxed_in": "r²SCAN+rVV10", "starting_structure": "a measured one from the Crystallography Open Database"}, "values": {"resistivity_300K_microohm_cm": null}, "ground_state": {"method": "r²SCAN+rVV10", "program": "dft", "energy_above_hull_meV_per_atom": 0, "magnetic_order": "ferromagnetic"}, "notes_on_the_results": {"notes": ["No value is given. It is a semimetal or a poor metal, with a plasma energy of 0.64 eV and 0.12 states per eV per atom in PBEsol for both spins together, whose few or slow carriers depend too much on the functional and the mesh.", "Its Fermi surface has features that are too fine for the mesh. The run's numbers follow all the same. They may be far off.", "The DFT code relaxed the crystal again in PBEsol, starting from the ground state's magnetic order, where its volume is 3.8% smaller. The moments within its atoms' spheres are 1% below the ground state's, and its net moment is 13.99 μB per formula unit, against the ground state's 14.00. Linear response gave its harmonic phonons and their coupling to each spin's electrons, on a mesh that stands for a supercell 13 Å wide.", "With the spins held as they came out, the Boltzmann equation gives a perfect crystal 67.6 μΩ cm from phonons at 300 K, as the inverse of its mean conductivity. It is 52.2 along a, 76.1 along b and 82.9 along c. The mean free path, weighted by the current, is 355 nm.", "Carriers, in PBEsol: those of the majority spin have a plasma energy of 0.61 eV and 0.12 states per eV per atom, with λ = 0.032 and λ_tr = 0.041. Those of the minority have next to no states at the Fermi level. λ_tr counts each collision by how much it turns the current.", "By Ziman's formula, each spin's conductivity goes as its plasma energy squared over λ_tr. If only phonons scatter, and no collision flips a spin, the current's spin polarisation is then −15% in the mean over directions, and runs from −45% to +28% with the direction. It isn't settled on the Fermi surface's mesh, so it isn't among the values.", "One spin has only small pockets, whose carriers have few states of that spin to scatter to. By Ziman's formula they carry 57% of the current and give 97% of the mean free path, and the other spin's own path is 17.9 nm. Such pockets depend much on the functional, and collisions that flip a spin would shorten their carriers' paths most. The resistivity rests on them too, and may be far too low. So the mean free path isn't among the values.", "By Drude's formula, the resistivity is scaled from the plasma energies on the Fermi surface's mesh to the converged ones. On half as many points along each axis of that mesh, it differs by up to 61%. For a spin that carries much of the current, the density of states on the mesh for the Fermi surface is 18% below the converged one, so λ is probably about as much too low. The phonons' own mesh wasn't refined. At q = (0, 0, 0.5), q = (0, 1, 0), q = (0.5, 0.5, 0) and q = (0.5, 0.5, 0.5) in the reciprocal axes of the cell that is given, where a distortion would double the primitive cell, the phonons are merely interpolated, so an instability there could be missed.", "The remaining notes are on the crystal's structure and ground state.", "Its volume ends 5% smaller than in the measured structure from which it began, which is beyond the usual error.", "r²SCAN puts europium's filled 4f states too high, which often closes a gap, and then makes its magnetic order unreliable. In that functional the crystal's electrons nearly fill whole bands, so the real one may well be a semiconductor.", "r²SCAN+rVV10 can choose the wrong magnetic order in a metal."], "on_the_method": {"known_error": "It leaves out magnons and disorder of the spins, and in our tests it gave 0.24 to 0.79 times the measured resistivities of seven magnets that are ordered at 300 K, and Fe's current a polarisation of 21%, against 77% measured in a film (arXiv:2412.20531), but no crystal in those tests has f electrons among its bands. Those runs had passed the checks that this one failed."}}, "run_times": {"this_property": ["PBEsol single point (10 atoms, 40 k-points, spin-polarised): 58 s on 4 vCPUs (Intel Xeon).", "PBEsol single point (10 atoms, 360 k-points, spin-polarised): 36 s on 16 vCPUs (Intel Xeon).", "PBEsol relaxation (10 atoms, 160 k-points, spin-polarised, 6 steps): 18 s on 16 vCPUs (AMD EPYC).", "PBEsol DFPT electron–phonon coupling with its ground state and Boltzmann resistivity (10 atoms, 162 k-points, 6-point q-mesh, 3,072-point fine k- and q-mesh, spin-polarised): 4.3 h on 60 vCPUs (Intel Xeon).", "Together these used 257 vCPU-hours."]}}